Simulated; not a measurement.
{"formula": "CaCr2(PO4)2", "space_group": "P-1", "property": "band gap", "method": {"name": "HSE06, without phonons or spin–orbit coupling", "program": "dft", "known_error": "In our tests on 44 magnetic insulators of 3d metals, HSE06 missed the measured gap, mostly an edge of absorption, by 0.7 eV on average, and was usually too wide."}, "notes": ["Whether the gap is direct is judged in the zone of the magnetic cell, which is twice as large as the crystal's primitive cell and folds its bands.", "Excitations within a partly filled d shell can absorb light far below this gap.", "The remaining notes are on the crystal's structure and ground state.", "r²SCAN+U can choose the wrong magnetic order, or give one to a crystal that really has none.", "With a U, an order of the d orbitals can distort a crystal far more than it really does."], "structure": {"cell": {"a": 5, "b": 9.129, "c": 14.685, "alpha": 90.59, "beta": 97.26, "gamma": 105.33}, "sites": [["Ca", "2i", 0.1692, 0.3379, 0.1369], ["Ca", "2i", 0.277, 0.8296, 0.6355], ["Cr", "1a", 0, 0, 0], ["Cr", "1g", 0, 0.5, 0.5], ["Cr", "2i", 0.3904, 0.2316, 0.5354], ["Cr", "2i", 0.3942, 0.7388, 0.0394], ["Cr", "2i", 0.4268, 0.7438, 0.2441], ["P", "2i", 0.1287, 0.9224, 0.3925], ["P", "2i", 0.2054, 0.4381, 0.8904], ["P", "2i", 0.3985, 0.4372, 0.3657], ["P", "2i", 0.4262, 0.9302, 0.8682], ["O", "2i", 0.0227, 0.5591, 0.1876], ["O", "2i", 0.0939, 0.3372, 0.9678], ["O", "2i", 0.1021, 0.3948, 0.3941], ["O", "2i", 0.1661, 0.8145, 0.4698], ["O", "2i", 0.187, 0.0814, 0.6238], ["O", "2i", 0.2388, 0.8819, 0.3062], ["O", "2i", 0.24, 0.8385, 0.7875], ["O", "2i", 0.2623, 0.8915, 0.9535], ["O", "2i", 0.2896, 0.0899, 0.4217], ["O", "2i", 0.2899, 0.1061, 0.1065], ["O", "2i", 0.3418, 0.6042, 0.9269], ["O", "2i", 0.4052, 0.6057, 0.552], ["O", "2i", 0.4141, 0.3475, 0.2811], ["O", "2i", 0.4539, 0.3845, 0.8584], ["O", "2i", 0.4824, 0.1031, 0.8564], ["O", "2i", 0.497, 0.6116, 0.3563]], "relaxed_in": "r²SCAN+U (U = 1 eV on Cr)", "starting_structure": "a calculated one from the Materials Project"}, "values": {"band_gap_eV": 3.91, "gap_type": "direct", "least_direct_gap_eV": 3.91, "sizes_of_the_largest_moments_within_atomic_spheres_μB": {"Cr": 3.15}}, "ground_state": {"method": "r²SCAN+U", "program": "dft", "energy_above_hull_meV_per_atom": 41, "band_gap_eV": 2.04, "magnetic_order": "antiferromagnetic"}, "notes_on_the_results": {"notes": ["The remaining notes are on the crystal's structure and ground state.", "The crystal's relaxation began in space group C2/c with 52 atoms in the primitive cell, and didn't keep that symmetry."]}, "run_times": {"this_property": ["HSE06 single point with band energies (104 atoms, 4 k-points, bands at 1 k-point, spin-polarised): 3.4 min on 32 vCPUs (AMD EPYC)."]}}